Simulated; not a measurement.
{"formula": "NiRh3", "space_group": "Pmmm", "property": "relaxed structure and formation energy", "method": {"name": "r²SCAN", "program": "dft", "known_error": "On magnetic metals in our tests, it missed measured formation enthalpies by 0.08 eV per atom and volumes by 2% on average. Its competing phases and elements may have used any of our builds. Put on one zero, their energies agreed within 0.13 meV per atom in nine of ten, but about one magnetic run in fifty ended in another state."}, "notes": ["A learned potential took the relaxation's first steps, and DFT finished it. No distortion of lower symmetry was looked for, except any that an order of spins or orbitals brings, so the crystal may be unstable against one.", "The hull is built from a list of measured and predicted phases of these elements, in the same method. Most of those were relaxed by a learned potential and then loosely by DFT, which in a few left the potential's cell as it was.", "In our tests the cohesive energies of 22 transition metals missed by 0.4 eV per atom on average, and a compound carries its elements' errors in proportion.", "The states at the Fermi level are averaged over about 0.1 eV.", "A label such as Rh1 counts that element's sites, in the structure's order.", "The formation energy is relative to ferromagnetic fcc Ni and fcc Rh.", "r²SCAN can give a metal moments that are too large, or that the real one lacks, and can choose the wrong order."], "values": {"formation_energy_eV_per_atom": 0.035, "energy_above_hull_meV_per_atom": 36, "cohesive_energy_eV_per_atom": 5.21, "band_gap_eV": 0.0, "states_at_fermi_level_per_eV_per_atom": 1.39, "unenhanced_sommerfeld_coefficient_mJ_per_K2_per_mol_of_atoms": 3.29, "density_g_per_cm3": 11.67, "volume_Å3_per_atom": 13.07, "magnetic_order": "ferromagnetic", "kind_of_order_is_decided_in_this_method": true, "net_moment_μB_per_formula_unit": 1.65, "dimensions_of_bonding": 3, "is_polar": false, "nearest_neighbours_Å": {"Rh–Rh": 2.58, "Ni–Rh": 2.62}, "neighbours": {"Ni": "10 Rh (8 at 2.62 and 2 at 2.64 Å) and 2 Ni at 2.67 Å [cuboctahedron]", "Rh1": "2 Ni at 2.64 Å and 10 Rh (8 at 2.66 and 2 at 2.67 Å) [cuboctahedron]", "Rh2": "8 Rh at 2.58 to 2.70 Å and 4 Ni at 2.62 Å [cuboctahedron]"}, "lowest_mixture_of_other_formulas": [{"formula": "Rh", "share_of_atoms": 0.688}, {"formula": "Ni4Rh", "space_group": "I4/m", "share_of_atoms": 0.312, "formation_energy_eV_per_atom": -0.002, "structure_is_from": "Alexandria"}], "energy_above_that_mixture_meV_per_atom": 36}, "structure": {"cell": {"a": 2.666, "b": 3.715, "c": 5.28}, "sites": [["Ni", "1a", 0, 0, 0], ["Rh", "1c", 0, 0, 0.5], ["Rh", "2t", 0.5, 0.5, 0.2439]], "relaxed_in": "r²SCAN", "before_relaxation": {"source": "a calculated one from the Alexandria database", "space_group": "Pmmm", "cell": {"a": 2.693, "b": 3.753, "c": 5.346}, "sites": [["Ni", "1a", 0, 0, 0], ["Rh", "1c", 0, 0, 0.5], ["Rh", "2t", 0.5, 0.5, 0.2437]]}}, "notes_on_the_results": {"notes": ["Another structure of this formula, one built by analogy with a form of NiIr₃, in space group I4/mmm, lies 19 meV per atom below the crystal. That structure has a formation energy of 0.016 eV per atom and 13.1 Å³ per atom, and is listed with 4 atoms in its primitive cell. On its own mesh of k-points, that structure's gap is zero in r²SCAN."]}, "run_times": {"relaxation_and_ground_state": ["The learned potential PET-OMat, first guess at the structure, which DFT may not use (4 atoms): 6 s on 4 vCPUs (Intel Xeon).", "r²SCAN single point, 15 runs: from 7 s (4 atoms, 864 k-points, light settings) to 34 s (8 atoms, 432 k-points, spin-polarised, light settings) on 4 vCPUs (Intel Xeon), summing to 4.8 min.", "r²SCAN single point, 6 runs (8 atoms, spin-polarised): from 7 s (432 k-points, light settings) to 15 s (2,090 k-points) on 16 vCPUs, summing to 60 s.", "r²SCAN relaxation, 4 runs (spin-polarised): from 5 s (4 atoms, 700 k-points, 5 steps) to 67 s (4 atoms, 4,180 k-points, 5 steps) on 16 vCPUs, summing to 2.1 min.", "r²SCAN single point (8 atoms, 432 k-points, spin-polarised, light settings): 3.0 min on 4 vCPUs (Intel Xeon).", "r²SCAN single point (8 atoms, 432 k-points, spin-polarised, light settings): 32 s on 16 vCPUs (Intel Xeon).", "r²SCAN single point with band energies (4 atoms, 4,180 k-points, bands at 640 k-points, spin-polarised): 87 s on 16 vCPUs (Intel Xeon).", "Together these used 1.9 vCPU-hours."]}}